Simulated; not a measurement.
{"formula": "La2ZnZrO6", "space_group": "R-3", "property": "electric field gradients and quadrupole couplings", "method": {"name": "r²SCAN", "program": "dft", "known_error": "In our tests on 74 crystals, 83 quadrupole couplings of various elements lay typically 10% from the measured ones, and within 25% four times in five, though small ones can be far off."}, "notes": ["The gradients are for atoms at rest. Vzz is the tensor's principal value of largest size. A coupling is the size of eQVzz/h, for the isotope's tabulated quadrupole moment Q (Stone, IAEA, INDC(NDS)-0833, 2021).", "The remaining notes are on the crystal's structure and ground state.", "The gap in r²SCAN is typically 20 to 30% too narrow, by our tests."], "structure": {"cell": {"a": 5.782, "c": 13.79}, "sites": [["La", "6c", 0, 0, 0.2462], ["Zn", "3a", 0, 0, 0], ["Zr", "3b", 0, 0, 0.5], ["O", "18f", 0.0015, 0.4097, 0.2493]], "relaxed_in": "r²SCAN", "starting_structure": "a calculated one from the Alexandria database"}, "values": {"sites": {"La": {"Vzz_1e21_V_per_m2": 17.4, "asymmetry": 0.0, "Vzz_axis": "along c", "isotope": "139La", "quadrupole_coupling_size_MHz": 86.6, "highest_NQR_line_MHz": 18.6}, "Zn": {"Vzz_1e21_V_per_m2": 1.34, "asymmetry": 0.0, "isotope": "67Zn", "quadrupole_coupling_size_MHz": 3.95, "highest_NQR_line_MHz": 1.19}, "Zr": {"Vzz_1e21_V_per_m2": 4.91, "asymmetry": 0.0, "isotope": "91Zr", "quadrupole_coupling_size_MHz": 20.9, "highest_NQR_line_MHz": 6.27}, "O": {"Vzz_1e21_V_per_m2": -2.06, "asymmetry": 0.77, "isotope": "17O", "quadrupole_coupling_size_MHz": 1.27, "highest_NQR_line_MHz": 0.35}}}, "ground_state": {"method": "r²SCAN", "program": "dft", "energy_above_hull_meV_per_atom": 57, "magnetic_order": "none"}, "run_times": {"this_property": ["r²SCAN single point with electric field gradients (10 atoms, 7×7×7 k-mesh): 11 s on 4 vCPUs (AMD EPYC)."]}}